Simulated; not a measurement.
{"formula": "MgH2P2O6·4H2O", "space_group": "P-1", "property": "refractive index and optical absorption", "method": {"name": "r²SCAN+rVV10 by independent particles, moved to HSE06's gap, without excitons, local fields, phonons or spin–orbit coupling", "program": "dft", "known_error": "In our tests on 54 crystals with direct gaps over 1.2 eV, it missed the refractive index measured below the gap by 3% on average, while Abbe numbers were about a quarter too high, and absorption near the edge was often only half the measured."}, "notes": ["Local fields would lower the index and the absorption most for light polarised perpendicular to its chains.", "The onsets share the error of HSE06's gap. In our tests on 19 crystals other than halides to which it gave over 6 eV, HSE06 missed the measured gap, mostly an edge of absorption, by 0.65 eV on average, and was usually too narrow.", "Coordinates of k are in the reciprocal axes of the conventional cell.", "The remaining notes are on the crystal's structure and ground state.", "The gap in r²SCAN+rVV10 is typically 20 to 30% too narrow, by our tests."], "structure": {"cell": {"a": 5.077, "b": 6.478, "c": 7.066, "alpha": 112.04, "beta": 98.59, "gamma": 98.15}, "sites": [["Mg", "1a", 0, 0, 0], ["H", "2i", 0.2303, 0.3314, 0.8964], ["H", "2i", 0.2431, 0.4455, 0.1408], ["H", "2i", 0.3136, 0.8692, 0.261], ["H", "2i", 0.372, 0.2892, 0.5696], ["H", "2i", 0.5178, 0.0316, 0.2027], ["P", "2i", 0.0612, 0.6728, 0.5095], ["O", "2i", 0.1381, 0.8358, 0.7358], ["O", "2i", 0.1983, 0.2881, 0.6182], ["O", "2i", 0.2272, 0.3018, 0.021], ["O", "2i", 0.2799, 0.6751, 0.3857], ["O", "2i", 0.3249, 0.9709, 0.1886]], "relaxed_in": "r²SCAN+rVV10", "starting_structure": "a measured one from the Crystallography Open Database"}, "values": {"refractive_index_at_long_wavelengths": 1.55, "electronic_permittivity": 2.39, "refractive_index_at_589_nm": 1.56, "refractive_index_at_589_nm_by_polarisation": {"at 33° from b": 1.53, "at 61° from c": 1.56, "at 34° from c": 1.58}, "birefringence_at_long_wavelengths": 0.046, "birefringence_at_589_nm": 0.047, "abbe_number": 69, "onset_of_direct_absorption_at_1_per_μm_eV": 7.53, "onset_above_band_gap_eV": 0.41, "onset_of_direct_absorption_at_10_per_μm_eV": 7.6, "direct_absorption_at_589_nm_per_μm": 0, "efficiency_of_an_ideal_solar_cell_0.5_μm_thick_by_direct_absorption_percent": 0.0}, "ground_state": {"method": "r²SCAN+rVV10", "program": "dft", "energy_above_hull_meV_per_atom": 37, "magnetic_order": "none"}, "notes_on_the_results": {"notes": ["Every transition is moved up by 1.10 eV, which makes the least direct gap 7.53 eV, as in HSE06. The band gap in HSE06 is 7.13 eV, and without phonons nothing is absorbed between the two.", "The transition across r²SCAN+rVV10's least direct gap, at the zone-boundary point k = (0.5, −0.5, 0), is weak: its Kane energy 2|p|²/m is 0.50 eV, as a mean over polarisations. The first transition at that point whose mean Kane energy is 1 eV or more lies 1.29 eV higher. But absorption is strong just above that gap, so the transition across the least direct gap doesn't describe the edge.", "Some polarisation reaches 1 per μm at 7.53 eV, and at 7.64 eV all of them do, a spread of 0.11 eV. The first polarisation lies at 14° from a and the last nearly perpendicular to the ab plane, 88° apart.", "Up to 15 eV, the mean ε₂, smoothed, has peaks of 0.64 at 7.7 eV, 2.0 at 8.8 eV, 2.4 at 9.7 eV and 2.3 at 12.4 eV."]}, "run_times": {"this_property": ["HSE06 single point with band energies (23 atoms, 36 k-points, bands at 5 k-points): 17 s on 16 vCPUs (AMD EPYC).", "r²SCAN+rVV10 single point with independent-particle optics, 2 runs (23 atoms, 80 k-points): 12 s (1 k-point for the optics, 40 empty bands) and 63 s (57 empty bands) on 16 vCPUs (AMD EPYC).", "Together these used 25 vCPU-minutes."]}}